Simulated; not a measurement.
{"formula": "Li3AsO4", "space_group": "Pmn2_1", "property": "lattice thermal conductivity", "of": {"temperature_K": 600}, "method": {"name": "the phonons' Boltzmann equation with three-phonon, four-phonon and isotope scattering, and wave-like tunnelling between branches, on forces from r²SCAN", "program": "The DFT code, phono3py 4.13 and FourPhonon 1.3, with our own scripts for the force constants", "known_error": "In our test of r²SCAN near 300 K on 44 crystals that are bonded in three dimensions, it lay typically 13% above single crystals' measured values and 50% above polycrystals', and one in ten was off by a factor of 2."}, "notes": ["The crystal is taken as perfectly ordered, and any mixing of its elements on one kind of site, as in a solid solution, would usually lower the conductivity, and greatly if their masses differ widely.", "The conductivity is a mean over directions, for the perfect lattice as it is at 0 K, whether or not that survives to this temperature.", "The force constants were fitted to the forces in 86 randomly displaced supercells, with Born charges found by perturbation theory with r²SCAN.", "The strongest bonds set the cubic forces' share, which says little of a loosely held atom.", "The carriers' medians are weighted by the heat that each mode carries, and that of the free path needn't be the product of the other two. These medians follow whichever modes still carry the heat, so more scattering can raise them.", "Branches are counted from the lowest at each wavevector.", "The phonons' mesh has 441 wavevectors, and a listed mode's share of the heat is that of all its equivalent wavevectors together. The modes nearest Γ also stand for the longer waves that the mesh misses, so their shares, and those of the lowest frequencies, depend on the mesh.", "Tunnelling between branches is in the conductivity, and is left out of the shares of the heat and of the medians.", "An element's sites are numbered in the order in which the structure lists them.", "Wavevectors q are in the reciprocal axes of the conventional cell.", "The remaining notes are on the crystal's structure and ground state.", "The gap in r²SCAN is typically 20 to 30% too narrow, by our tests."], "structure": {"cell": {"a": 6.25, "b": 5.366, "c": 4.943}, "sites": [["Li", "2a", 0, 0.1655, 0], ["Li", "4b", 0.2478, 0.331, 0.4999], ["As", "2a", 0, 0.8296, 0.4924], ["O", "2a", 0, 0.1285, 0.602], ["O", "2a", 0, 0.8245, 0.1498], ["O", "4b", 0.2219, 0.6804, 0.6047]], "relaxed_in": "r²SCAN", "starting_structure": "a calculated one from the Materials Project"}, "values": {"conductivity_W_per_m_K": 6.8, "conductivity_by_axis_W_per_m_K": {"a": 6.8, "b": 5.4, "c": 8.3}, "isotopically_pure_conductivity_W_per_m_K": 6.9, "conductivity_in_100_nm_grains_W_per_m_K": 5.3, "conductivity_by_axis_within_one_100_nm_grain_W_per_m_K": {"a": 5.4, "b": 4.0, "c": 6.4}, "frequency_below_which_heat_is_carried_in_100_nm_grains_cm-1": {"50%": 100, "90%": 277}, "percent_of_heat_by_the_lowest_three_branches_in_100_nm_grains": 68, "lattice_thermal_diffusivity_mm2_per_s": 1.9, "isochoric_heat_capacity_MJ_per_m3_K": 3.6, "heat_carriers": {"median_free_path_nm": 19, "median_speed_km_per_s": 3.3, "median_lifetime_ps": 5.6, "percent_of_heat_capacity_that_carries_half_the_heat": 1.3}, "frequency_below_which_heat_is_carried_cm-1": {"50%": 84, "90%": 244}, "percent_of_heat_by_frequency_cm-1": {"0 to 50": 27, "50 to 100": 34, "100 to 150": 21, "150 to 200": 3, "200 to 250": 6, "250 to 300": 2, "300 to 350": 3, "over 350": 4}, "percent_of_heat_by_branch": {"1": 30, "2": 28, "3": 17, "4": 4, "5": 3, "6": 1, "7 to 48": 17}, "modes_that_carry_the_most_heat": [{"branch": 2, "at": "q = (0, 0, 1/9)", "equivalent_wavevectors": 2, "frequency_cm-1": 28, "speed_km_per_s": 3.6, "lifetime_ps": 71, "percent_of_heat": 2.9}, {"branch": 2, "at": "q = (0, 1/7, 0)", "equivalent_wavevectors": 2, "frequency_cm-1": 31, "speed_km_per_s": 3.4, "lifetime_ps": 52, "percent_of_heat": 2.3}, {"branch": 1, "at": "q = (0, 0, 1/9)", "equivalent_wavevectors": 2, "frequency_cm-1": 24, "speed_km_per_s": 3.2, "lifetime_ps": 70, "percent_of_heat": 2.3}, {"branch": 1, "at": "q = (0, 1/7, 1/9)", "equivalent_wavevectors": 4, "frequency_cm-1": 41, "speed_km_per_s": 3.5, "lifetime_ps": 27, "percent_of_heat": 2.0}, {"branch": 1, "at": "q = (1/7, 0, 1/9)", "equivalent_wavevectors": 4, "frequency_cm-1": 36, "speed_km_per_s": 3.5, "lifetime_ps": 27, "percent_of_heat": 1.8}, {"branch": 2, "at": "q = (1/7, 0, 0)", "equivalent_wavevectors": 2, "frequency_cm-1": 29, "speed_km_per_s": 3.7, "lifetime_ps": 40, "percent_of_heat": 1.8}, {"branch": 1, "at": "q = (1/7, 0, 0)", "equivalent_wavevectors": 2, "frequency_cm-1": 26, "speed_km_per_s": 3.5, "lifetime_ps": 45, "percent_of_heat": 1.8}, {"branch": 1, "at": "q = (0, 1/7, 0)", "equivalent_wavevectors": 2, "frequency_cm-1": 30, "speed_km_per_s": 3.4, "lifetime_ps": 38, "percent_of_heat": 1.7}], "heat_capacity_weighted_anharmonic_linewidth_percent_of_frequency": 3.1, "that_linewidth_without_four_phonon_scattering_percent": 2.0, "cubic_forces_at_classical_thermal_displacements_percent_of_harmonic": 26, "four_phonon_percent_of_heat_carrying_phonons_scattering": 10, "tunnelling_percent_of_conductivity": 9}, "ground_state": {"method": "r²SCAN", "program": "dft", "energy_above_hull_meV_per_atom": 0, "magnetic_order": "none"}, "notes_on_the_results": {"notes": ["The conductivity would be 12% higher without four-phonon scattering, and 1% lower in the relaxation-time approximation.", "Our own correction for the longest sound waves, which phono3py's mesh samples poorly, gives 12% of the conductivity.", "The grains' walls are taken to scatter every phonon. The conductivity in grains includes 0.64 W/(m K) of tunnelling, which was calculated again with the walls' scattering added to the modes' widths. The values by axis within one grain include tunnelling.", "Tunnelling isn't calculated again for the mean values without four-phonon scattering and with one isotope of each element, but is held at 0.64 W/(m K).", "By the fitted force constants, the lowest optical mode at Γ is 133 cm⁻¹, moving the atoms mostly along a, with 57% of its kinetic energy on As and 37% on O (35% on O3); and the lowest mode of the waves that double the cell, at q = (0, 1/2, 0), is 81 cm⁻¹, moving the atoms mostly along a, with 51% of its kinetic energy on As and 39% on O (22% on O3). A mode can be low because its atoms are heavy, so these shares needn't show which atom is held most loosely.", "A separate calculation of its harmonic spectrum, by frozen waves, found no imaginary mode at its own wavevectors."]}, "run_times": {"this_property": ["Drawing of randomly displaced supercells: 1 s on 4 vCPUs (AMD EPYC).", "r²SCAN single point, 56 runs: from 5 s (80 atoms, 4 k-points) to 11 s (80 atoms, 6 k-points) on 16 vCPUs (AMD EPYC), summing to 7.5 min.", "r²SCAN single point, 34 runs: from 10 s to 14 s (both of those: 48 atoms, 2×2×2 k-mesh) on 4 vCPUs (AMD EPYC), summing to 6.9 min.", "r²SCAN DFPT permittivity and Born charges with their ground state (16 atoms, 72 k-points, further k-points of its own for the field's response): 12 s on 16 vCPUs (AMD EPYC).", "phono3py and FourPhonon, phonon Boltzmann transport with three-phonon scattering and randomly sampled four-phonon processes, after a fit of force constants to given forces (16 atoms, 441 three-phonon q-points): 2.4 min on 16 vCPUs (AMD EPYC).", "Together these used 3.2 vCPU-hours."]}}